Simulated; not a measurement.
{"material": "A free film of polar orthorhombic (Pca2₁) Hf0.5Zr0.5O2 with (001) faces, 6 layers of cations thick, with its lattice free, bare", "series": ["A free film of polar orthorhombic (Pca2₁) Hf0.5Zr0.5O2 with (001) faces, 6 layers of cations thick, bare. What changes is the strain.", "A free film of a compound in the phase polar orthorhombic (Pca2₁) with (001) faces, 6 layers of cations thick, with its lattice free, bare. What changes is the compound.", "A free film of Hf0.5Zr0.5O2 with faces that come from the fluorite cube's {100}, 6 layers of cations thick, with its lattice free, bare. What changes is the phase and its face.", "A free film of polar orthorhombic (Pca2₁) Hf0.5Zr0.5O2 with (001) faces, with its lattice free, bare. What changes is the thickness.", "A free film of polar orthorhombic (Pca2₁) Hf0.5Zr0.5O2 with (001) faces, 6 layers of cations thick, with its lattice free. What changes is what cancels the polarisation's bound charge."], "method": "Plane-wave PAW DFT in VASP 6.6.1, with static nuclei and a 600 eV cutoff, on a neutral periodic film of Zr6Hf6O24 with 14 Å of vacuum and a dipole correction. It was cut from the crystal's r²SCAN+rVV10 structure (indexed on a cell of 5.249, 5.038 and 5.061 Å at 90.0°, 90.0° and 90.0°), with a face of 5.038 × 5.249 Å at 90.0°. Hf and Zr fill alternate planes, which cross the film. Energies are on a 2×2 k-mesh that is shifted off Γ. Levels are on a 2×2 one with Γ, which can miss a band's edge, and so are HSE06's energies, as differences from r²SCAN+rVV10's. One-shot HSE06 is HSE06's energy and levels on r²SCAN+rVV10's orbitals, without self-consistency. There is no vibrational energy, substrate or electrode. It began as the film that was found at that lattice with the help of the learned potential PET-MAD, whose search is in its own record, and r²SCAN+rVV10 then relaxed its atoms and its face's cell, with steps from PET-MAD. Areas are those before that, and its bonds are compared with the crystal's with that strain undone. That ended out of its phase, so it also freed 1 other form from that lattice. This one ended lowest, and came from another start than the first. The energy gained by freeing the lattice counts from the lower of that start and the first. Every atom was free, with no symmetry. The other functionals' values are single points on that structure and on its crystal's. By our own marks, a film keeps its phase if at most a twentieth of its middle layers' bonds break, as few are new, and as vectors they lie within 0.35 Å of the crystal's on average. A bond that moves by over 1.2 Å counts as broken.", "known_errors": ["r²SCAN+rVV10's bare surface energies, as means over Wulff shapes, against 17 measured on oxides, nearly all by calorimetry on powders: 28% off on average (our mark is 25%), and 7 are too large in size; the changes between them are 79% off (mark 50%), and 37 of 49 go the right way. This missed our marks. The measurements disagree too: monoclinic ZrO2 has 3.45 J/m² by its heat of solution (Radha et al., 2009), and 1.93 by that of adsorbing water (Drazin and Castro, 2015).", "r²SCAN+rVV10's shifts of the outer atoms, against 18 from diffraction on TiO2, Al2O3, MgO and ZnO: 64% off on average (our mark is 40%), and 12 are too large in size; 16 of 18 have the right sign. This missed our marks.", "The crystals' ionisation energies in HSE06, one-shot or self-consistent, against 9 from photoemission on oxides and GaN: 7% off on average (our mark is 10%), and 3 are too large in size; the changes between them are 71% off (mark 50%), and 24 of 27 go the right way. This missed our marks.", "A search with twice the effort, from another seed, found a lower form, by over 0.02 J/m², in 0 of 40 bare films that keep their phase. The largest gain was 0.00 J/m², or 0% of their mean surface energy.", "The records give the forms so found, but a film with no such start may have missed as much.", "In PBEsol, Quantum ESPRESSO's energies for each area differ from VASP's by 1.1% on average, in 82 of our bare films.", "On average over the 306 of our bare Hf0.5Zr0.5O2 films that had both, one-shot HSE06 differs from self-consistent HSE06 by 0.2% in the energy for each area, +0.05 eV (+0.6%) in the ionisation energy and +0.13 eV (+2.4%) in the gap."], "doubts": ["Some of these results are doubtful; see the notes after them."], "thickness_at_the_crystal's_density_nm": 1.52, "r²SCAN+rVV10_phase": "Of the 42 bonds that its middle has as cut, it has broken 9, and it has made 4 new. As vectors they lie 0.79 Å from the crystal's. The coordination there is 6.5. So it has left its phase, as it was cut. Of the compound's crystals that we calculated, each turned and strained to fit, the nearest to its middle is tetragonal (P4₂/nmc), with the atoms a root-mean-square 0.21 Å off, and the next is non-polar orthorhombic (Pbcn), at 0.44 Å. That is no close fit.", "energies": {"about": "The film's energy over that of its crystal, for the area of its two faces, so it's their mean.", "excess_energy_J_per_m2": {"r²SCAN+rVV10": 1.301, "r²SCAN": 1.01, "PBEsol": 0.929, "LDA": 1.218, "one-shot HSE06": 0.816, "HSE06": 0.813, "spread_as_percent_of_the_main_value": 38}, "the_compound's_usual_phase": "monoclinic (P2₁/c)", "the_film's_energy_over_that_phase's_crystal_meV_per_cation": {"r²SCAN+rVV10": 397.3, "r²SCAN": 333.0, "PBEsol": 311.3, "LDA": 378.9, "one-shot HSE06": 291.2, "HSE06": 290.8}, "its_own_crystal's_part_of_that_meV_per_cation": {"r²SCAN+rVV10": 39.3, "r²SCAN": 55.3, "PBEsol": 55.8, "LDA": 43.9, "one-shot HSE06": 66.7, "HSE06": 67.1}}, "r²SCAN+rVV10_stress": {"principal_strains_percent": [6.77, -7.46], "energy_gained_by_freeing_the_lattice_meV_per_cation": 131.5}, "r²SCAN+rVV10_polarisation": {"the_crystal's_bound_charge_by_formal_charges": "0.91 e on each face of the cell (55 μC/cm²), positive on the bottom"}, "levels_eV": {"the_top's_vacuum_over_the_bottom's": {"r²SCAN+rVV10": -0.01, "r²SCAN": -0.01, "PBEsol": -0.01, "LDA": -0.01, "HSE06": -0.01}, "about_the_edges": "Against the vacuum beside each face. The film's own edges are its last filled and first empty levels, wherever in the film they lie.", "the_film's_own_edges": {"r²SCAN+rVV10": {"top": {"ionisation_energy": 8.32, "electron_affinity": 3.51}, "bottom": {"ionisation_energy": 8.33, "electron_affinity": 3.51}, "gap": 4.81}, "one-shot HSE06": {"top": {"ionisation_energy": 9.1, "electron_affinity": 3.01}, "bottom": {"ionisation_energy": 9.11, "electron_affinity": 3.02}, "gap": 6.09}, "HSE06": {"top": {"ionisation_energy": 9.08, "electron_affinity": 3.12}, "bottom": {"ionisation_energy": 9.09, "electron_affinity": 3.13}, "gap": 5.97}}}, "r²SCAN+rVV10_structure": {"about": "Coordinations are Hoppe's effective ones, with their weighted bond lengths. An anion's charge is Bader's, with its hydrogens'. A face's anions are those down to 1.2 Å under its outer layer of cations.", "space_group_within_0.05_A": "P-1", "its_cut_leaves_two_like_faces": false, "the_crystal": {"coordination": 6.8, "bond_A": 2.139, "bader_charge_e": 2.67, "anions": ["4 O on 3 cations at 2.11 Å, -1.33 e", "4 O on 4 cations at 2.18 Å, -1.34 e"]}, "layers_of_cations_from_the_top": {"coordination": [5.1, 6.2, 6.5, 6.5, 6.2, 5.1], "bond_A": [2.069, 2.112, 2.121, 2.121, 2.112, 2.069], "bader_charge_e": [2.61, 2.64, 2.65, 2.65, 2.64, 2.61]}, "spacings_between_them_A": [2.427, 2.855, 2.413, 2.855, 2.428], "their_changes_from_the_crystal's_percent": [-4.1, 12.8, -4.6, 12.8, -4.0], "each_face's_anions_and_any_foreign_ones_inside": {"top": ["2 O on 2 cations at 1.98 Å, -1.24 e", "2 O on 4 cations at 2.22 Å, -1.37 e"], "bottom": ["2 O on 2 cations at 1.98 Å, -1.24 e", "2 O on 4 cations at 2.22 Å, -1.37 e"]}, "cell_A": [[5.123, -0.346, 0.0], [-0.356, 5.124, 0.0], [0.0, 0.0, 29.0]], "fractional_positions": {"O": "0.6785 0.5587 0.7595; 0.1702 0.0571 0.7594; 0.1765 0.5608 0.6965; 0.6713 0.0556 0.6962; 0.6734 0.5639 0.6682; 0.1689 0.0576 0.6680; 0.1139 0.6213 0.6056; 0.6079 0.1201 0.6049; 0.5755 0.6600 0.5770; 0.0697 0.1584 0.5764; 0.0113 0.7239 0.5121; 0.5089 0.2191 0.5118; 0.5054 0.7298 0.4882; 0.0029 0.2249 0.4879; 0.9445 0.7905 0.4237; 0.4388 0.2890 0.4231; 0.4063 0.8289 0.3951; 0.9002 0.3276 0.3944; 0.8453 0.8913 0.3320; 0.3408 0.3852 0.3318; 0.3431 0.8934 0.3038; 0.8377 0.3880 0.3036; 0.8445 0.8914 0.2406; 0.3360 0.3901 0.2405", "Zr": "0.4239 0.3084 0.7248; 0.9246 0.3053 0.6398; 0.2566 0.4765 0.5420; 0.7576 0.4724 0.4581; 0.0896 0.6436 0.3603; 0.5904 0.6405 0.2752", "Hf": "0.9242 0.8080 0.7227; 0.4270 0.8065 0.6404; 0.7549 0.9754 0.5413; 0.2594 0.9736 0.4588; 0.5872 0.1425 0.3596; 0.0901 0.1409 0.2773"}}, "notes_on_the_results": {"doubts": ["This film has left the phase that it was cut from, so its values are those of the lowest form that was found, and its energy for each area isn't that phase's surface energy. ", "It had left that phase before its lattice was freed."]}, "run_times": ["a crystal's r²SCAN+rVV10 relaxation in VASP, with steps from PET-MAD, 6 runs (12 to 24 atoms): 219 to 776 s each on 16 vCPUs (AMD EPYC, Intel Xeon).", "a search of the faces with the learned potential PET-MAD, 2 runs (36 atoms): 232 to 459 s each on 16 vCPUs (AMD EPYC).", "a film's r²SCAN+rVV10 relaxation in VASP, with steps from PET-MAD, 14 runs (36 atoms): 726 to 4,136 s each on 16 vCPUs (AMD EPYC, Intel Xeon).", "relaxations with the learned potential PET-MAD, 2 runs (36 atoms): 76 to 91 s each on 8 vCPUs (AMD EPYC).", "a film's single points in VASP, in r²SCAN+rVV10, r²SCAN, PBEsol and the LDA, with Bader's charges by critic2 (36 atoms): 578 s on 16 vCPUs (Intel Xeon).", "a film's one-shot HSE06 single point in VASP, after one in r²SCAN+rVV10 (36 atoms): 437 s on 16 vCPUs (AMD EPYC).", "a film's HSE06 single point in VASP, after one in r²SCAN+rVV10 (36 atoms): 1,343 s on 32 vCPUs (AMD EPYC).", "a crystal's single points in VASP, in r²SCAN+rVV10, r²SCAN, PBEsol and the LDA, with Bader's charges by critic2 (12 atoms): 192 s on 8 vCPUs (AMD EPYC).", "a crystal's one-shot HSE06 single point in VASP, after one in r²SCAN+rVV10, 3 runs (12 atoms): 125 to 210 s each on 8 vCPUs (AMD EPYC).", "a crystal's HSE06 single point in VASP, after one in r²SCAN+rVV10 (12 atoms): 576 s on 16 vCPUs (Intel Xeon).", "a crystal's single points in VASP, in r²SCAN+rVV10, r²SCAN, PBEsol and the LDA, with Bader's charges by critic2, 2 runs (12 atoms): 215 to 322 s each on 16 vCPUs (AMD EPYC).", "a crystal's HSE06 single point in VASP, after one in r²SCAN+rVV10, 2 runs (12 atoms): 929 to 1,308 s each on 32 vCPUs (AMD EPYC)."]}